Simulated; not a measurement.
{"formula": "BiCr2TiO8", "space_group": "Cmmm", "property": "lattice thermal conductivity", "of": {"temperature_K": 300}, "method": {"name": "harmonic phonons by finite displacements in r²SCAN+U", "program": "Our DFT code for the forces and phonopy 4.13 for the interpolation, with our own scripts for the force constants and sums", "known_error": "In our tests of r²SCAN, 11 of 136 crystals with a measured structure had an imaginary mode, and in 7 crystals whose lowest mode was at 20i to 73i cm⁻¹, VASP's lay within 9 cm⁻¹ of it."}, "notes": ["The electrons are smeared by 0.15 eV, which weakens any anomaly that comes from the Fermi surface.", "r²SCAN can invent an imaginary mode in a magnetic metal: in our test it gave a stable ferromagnet (hcp Co) a large one, in two programs.", "The k-points can move a metal's low modes far: in our tests a denser mesh raised one by half in one metal, and made a large imaginary one real in another.", "Wavevectors q are in the reciprocal axes of the conventional cell.", "The vibrations are calculated without spin–orbit coupling, which can shift them with such heavy atoms.", "The remaining notes are on the crystal's structure and ground state.", "r²SCAN+U can choose the wrong magnetic order, or give one to a crystal that really has none."], "caution": "Some of these results are doubtful; see the notes after them.", "values": {"conductivity_W_per_m_K": null}, "structure": {"cell": {"a": 6.483, "b": 6.516, "c": 6.18}, "sites": [["Bi", "2a", 0, 0, 0], ["Cr", "4l", 0, 0.5, 0.2622], ["Ti", "2d", 0, 0, 0.5], ["O", "4g", 0.3183, 0, 0], ["O", "4h", 0.3083, 0, 0.5], ["O", "8n", 0, 0.2017, 0.2672]], "relaxed_in": "r²SCAN+U (U = 1 eV on Cr and 1.4 eV on Ti)", "starting_structure": "a calculated one from the Alexandria database"}, "ground_state": {"method": "r²SCAN+U", "program": "our DFT code", "energy_above_hull_meV_per_atom": 112, "magnetic_order": "ferromagnetic"}, "notes_on_the_results": {"notes": ["No conductivity was calculated, since the Boltzmann equation needs every phonon to be real.", "The imaginary modes weren't calculated again with more k-points, although too few can make one where the bands are steep.", "There are imaginary modes at 6 of the 6 wavevectors that were calculated. The lowest calculated mode is 388i cm⁻¹ at q = (0, 0, 1/2). It has 56% of its kinetic energy on O and 44% on Ti, and moves the atoms mostly along a. O moves furthest. So the crystal, as calculated, would distort at 0 K.", "The remaining notes are on the crystal's structure and ground state.", "The crystal comes out as a metal with its U, which suits insulators: a U favours moments, and an order of charges or orbitals that would open a gap can be missed."]}, "run_times": {"this_property": ["Our DFT code, r²SCAN+U single point, 55 runs (spin-polarised): from 21 s (12 atoms, 512 k-points) to 3.5 min (24 atoms, 256 k-points) on 16 vCPUs, summing to 76 min.", "phonopy, phonon spectrum and thermal properties from given force constants (12 atoms): 2 s on 4 vCPUs (Intel Xeon).", "phonopy, phonon density of states from given force constants (12 atoms): 2 s on 4 vCPUs (Intel Xeon).", "Together these used 20 vCPU-hours."]}}